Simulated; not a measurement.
{"formula": "PrRuGe", "space_group": "P4/nmm", "property": "electric field gradients and quadrupole couplings", "method": {"name": "r²SCAN", "program": "our DFT code", "known_error": "In our tests on 74 crystals, 83 quadrupole couplings of various elements lay typically 10% from the measured ones, and within 25% four times in five, though small ones can be far off."}, "notes": ["The gradients are for atoms at rest. Vzz is the tensor's principal value of largest size. A coupling is the size of eQVzz/h, for the isotope's tabulated quadrupole moment Q (Stone, IAEA, INDC(NDS)-0833, 2021).", "In our tests on five metals of lanthanides with 4f in the core, each relaxed in both codes, our DFT code's and VASP's gradients at atoms other than the lanthanide and Pt differed by up to a quarter, and small ones and their asymmetries by more.", "Any hyperfine field from the 4f moments of Pr is left out.", "The remaining notes are on the crystal's structure and ground state.", "Pr is calculated as trivalent, with its 4f electrons held in the core, so their moment and levels are left out. Its PAW file is pslibrary's, regenerated with an added f projector that was set by agreement with VASP."], "caution": "Some of these results are doubtful; see the notes after them.", "values": {"sites": {"Pr": {"Vzz_1e21_V_per_m2": null}, "Ru": {"Vzz_1e21_V_per_m2": 3.07, "asymmetry": 0.0, "isotope": "101Ru", "quadrupole_coupling_size_MHz": 34.2, "highest_NQR_line_MHz": 10.3}, "Ge": {"Vzz_1e21_V_per_m2": -0.67, "asymmetry": 0.0, "Vzz_axis": "along c", "isotope": "73Ge", "quadrupole_coupling_size_MHz": 3.16, "highest_NQR_line_MHz": 0.526}}}, "structure": {"origin_choice": 2, "cell": {"a": 4.312, "c": 6.959}, "sites": [["Pr", "2c", 0.25, 0.25, 0.3123], ["Ru", "2a", 0.75, 0.25, 0], ["Ge", "2c", 0.25, 0.25, 0.8144]], "relaxed_in": "r²SCAN", "starting_structure": "a calculated one from the Materials Project"}, "ground_state": {"method": "r²SCAN", "program": "our DFT code", "energy_above_hull_meV_per_atom": 0, "magnetic_order_without_4f_moments": "none"}, "notes_on_the_results": {"notes": ["In 10²¹ V/m², Vzz comes out as −4.78 (asymmetry 0.00) at Pr. That isn't given as a value, since the 4f electrons are frozen as a round shell, which leaves out their own gradient.", "By Löwdin's projections, Ge's p orbital along the axis of Vzz holds 1.07 electrons, and the two across it 0.96 each on average. These counts move charge from anions to cations, so they compare only between sites with like neighbours, and to about 0.03 electron. In our tests an imbalance of under 0.2 electron followed the gradient poorly.", "At Ru, a coarser mesh of k-points may change the gradient by up to a quarter, or by 0.04 × 10²¹ V/m² where it is small.", "The remaining notes are on the crystal's structure and ground state.", "Learned potentials relaxed some other structures of this formula and put them higher, and DFT didn't calculate them, so one may still be lower."]}, "run_times": {"this_property": ["Our DFT code, r²SCAN single point with electric field gradients (6 atoms, 3,072 k-points): 10 s on 16 vCPUs (AMD EPYC).", "Our DFT code, r²SCAN single point with electric field gradients (6 atoms, 1,440 k-points): 32 s on 4 vCPUs (AMD EPYC).", "Our DFT code, r²SCAN single point (6 atoms, 640 k-points): 15 s on 4 vCPUs (AMD EPYC).", "Together these used 5.8 vCPU-minutes."]}}